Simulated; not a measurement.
{"formula": "Ni2PdCu6", "space_group": "P-6m2", "property": "magnetic ground state among collinear orders", "method": {"name": "r²SCAN", "program": "dft", "known_error": "On metals of V to Ni other than oxides and halides in our tests, it told rightly whether a magnet has a net moment or is an antiferromagnet in 82 of 96, made strong magnets' net moments 14% too large on average, and gave moments to 13 of 22 that have no magnetic order. Its competing phases and elements may have used any of our builds. Put on one zero, their energies agreed within 0.13 meV per atom in nine of ten, but about one magnetic run in fifty ended in another state."}, "notes": ["The moments are spins alone, and a site's is that within a sphere whose radius is about 0.4 of its atom's shortest bond.", "Moments that are too large can reverse the polarisation's sign, as they do in iron.", "In our tests r²SCAN made most magnetic metals' net moments too large, a few by over half. A weak moment can be several times too large, and even a large one may not be real."], "caution": "Some of these results are doubtful; see the notes after them.", "values": {"magnetic_order": "ferromagnetic", "kind_of_order_is_decided_in_this_method": false, "net_moment_μB_per_formula_unit": 0.68, "magnetisation_T": 0.074, "site_moments_μB": {"Ni": 0.4}, "spin_polarisation_at_fermi_level_percent": -19, "list_of_orders": [{"order": "spins opposed in all of the Ni–Ni pairs at 6.40 Å and none at 12.61 Å", "energy_meV_per_magnetic_atom": -0.4}, {"order": "spins opposed in all of the Ni–Ni pairs at 6.40 Å and all at 12.61 Å", "energy_meV_per_magnetic_atom": -0.4}, {"order": "parallel spins", "energy_meV_per_magnetic_atom": 0}, {"order": "spins opposed in none of the Ni–Ni pairs at 6.40 Å and all at 12.61 Å", "energy_meV_per_magnetic_atom": 2.2}]}, "structure": {"cell": {"a": 2.545, "c": 19.01}, "sites": [["Ni", "2g", 0, 0, 0.3316], ["Pd", "1c", "1/3", "2/3", 0], ["Cu", "2g", 0, 0, 0.1176], ["Cu", "2h", "1/3", "2/3", 0.2254], ["Cu", "2h", "1/3", "2/3", 0.4372]], "relaxed_in": "r²SCAN", "starting_structure": "a calculated one from the Alexandria database"}, "ground_state": {"method": "r²SCAN", "program": "dft", "energy_above_hull_meV_per_atom": 120}, "notes_on_the_results": {"notes": ["By their coarse meshes of k-points, the list's energies can be several meV off.", "The polarisation is averaged over about 0.1 eV, and is negative since it favours the minority spin.", "The magnetic order is undecided, since the lowest states are too close to rank with confidence. One of them has opposed spins and no net moment, and the values are for another. DFT often gives a metal weak moments that the real one lacks, so this one's may not be real.", "This is the lowest state found from 12 collinear starts. The list's distances and energies, per Ni, are from rougher runs with fewer k-points, on the structure relaxed from parallel spins. The differences below zero are too small for those runs to tell, and the lowest had no final run. The list leaves out the state without moments, which lies at +9.2."]}}